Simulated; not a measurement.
{"material": "CuS2", "structure_type": "space group Pnnm", "space_group": "Pnnm (58)", "method": "Plane-wave PAW DFT, on a perfect, fully ordered crystal. r²SCAN, PBEsol and RPBE each relaxed it at 0 K within its space group, and searched its primitive cell for a lower electronic or magnetic state. Each keeps its own lattice. The main method is r²SCAN, whose lattice and moments any further method takes, with no such search. Spin–orbit coupling is left out unless it's named. Each film or square line is a flawless single crystal at 295 K, with the bulk's bands, and with walls that are assumed to scatter every electron diffusely. Grain boundaries, liners, surface states and confinement are left out, so the narrowest widths only show that model's limit. It's solved in the relaxation-time approximation, in which each state takes the transport time of the nearest patch of the Fermi surface in the bulk's full Boltzmann solution for scattering by phonons. A mean is over 192 evenly spread orientations, as for long grains in series.", "lab_check": "This model passed its lab check on elemental metals' films. With diffuse faces the main method differed from 16 measured rises in resistivity of thin single-crystal films, of 6 elemental metals and nearly all from one laboratory, by 39% on average (12 too low), where our limit for passing is 50%, and gave about half of the one magnet's. It differed from 12 less certain values by a factor of 1.5 on average. An earlier study of this model missed a stricter limit on more films. Lines are unchecked. No compound has a firm check.", "conventional_cell_by_method": {"r²SCAN": {"a_A": 4.705, "b_A": 5.8125, "c_A": 3.5901}, "PBEsol": {"a_A": 4.6493, "b_A": 5.7371, "c_A": 3.5483}, "RPBE": {"a_A": 4.7597, "b_A": 5.9589, "c_A": 3.691}}, "primitive_cell_in_r²SCAN": {"vectors_A": [[4.705, 0.0, 0.0], [0.0, 5.8125, 0.0], [0.0, 0.0, 3.5901]], "fractional_sites": [["Cu", 0.0, 0.0, 0.0], ["Cu", 0.5, 0.5, 0.5], ["S", 0.1722, 0.3953, 0.0], ["S", 0.8278, 0.6047, 0.0], ["S", 0.3278, 0.8953, 0.5], ["S", 0.6722, 0.1047, 0.5]]}, "largest_difference_from_a_fuller_solution_on_the_Cartesian_axes_at_5_to_20_nm_percent": {"r²SCAN": 1.0, "PBEsol": 1.0, "RPBE": 0.8}, "widths_nm": [2, 3, 4, 5, 7, 10, 15, 20, 30, 50], "mean_resistivity_uohm_cm": {"r²SCAN": {"bulk": 22.5, "film": [52.9, 43.3, 38.3, 35.1, 31.4, 28.6, 26.4, 25.3, 24.3, 23.5], "line": [87.1, 65.4, 54.4, 47.8, 40.3, 34.6, 30.3, 28.2, 26.2, 24.6]}, "PBEsol": {"bulk": 20.0, "film": [49.3, 40.2, 35.3, 32.3, 28.7, 26.0, 23.8, 22.8, 21.8, 21.0], "line": [82.8, 61.8, 51.2, 44.8, 37.4, 31.9, 27.7, 25.6, 23.6, 22.1]}, "RPBE": {"bulk": 30.1, "film": [62.6, 52.2, 46.7, 43.4, 39.4, 36.5, 34.2, 33.1, 32.1, 31.3], "line": [97.7, 74.9, 63.4, 56.4, 48.5, 42.6, 38.2, 36.0, 34.0, 32.4]}}, "least_and_most_of_the_orientations_tried_in_r²SCAN_uohm_cm": {"film": {"5 nm": [23.2, 42.7], "10 nm": [20.2, 33.5], "20 nm": [18.6, 29.3]}, "line": {"5 nm": [33.6, 59.5], "10 nm": [25.1, 41.3], "20 nm": [20.8, 32.7]}}, "by_top_face_in_r²SCAN_uohm_cm": {"(001), with the current along [100]": {"film": {"5 nm": 27.2, "10 nm": 21.9, "20 nm": 19.3}, "line": {"5 nm": 33.7, "10 nm": 25.1, "20 nm": 20.8}}, "(001), with the current at right angles to [100]": {"film": {"5 nm": 37.1, "10 nm": 31.3, "20 nm": 28.6}, "line": {"5 nm": 48.6, "10 nm": 37.4, "20 nm": 31.6}}, "(100), with the current along [001]": {"film": {"5 nm": 41.1, "10 nm": 32.5, "20 nm": 28.1}, "line": {"5 nm": 48.0, "10 nm": 35.7, "20 nm": 29.7}}, "(100), with the current at right angles to [001]": {"film": {"5 nm": 39.2, "10 nm": 32.8, "20 nm": 29.3}, "line": {"5 nm": 48.7, "10 nm": 37.4, "20 nm": 31.6}}, "(010), with the current along [001]": {"film": {"5 nm": 30.7, "10 nm": 27.6, "20 nm": 25.8}, "line": {"5 nm": 48.0, "10 nm": 35.8, "20 nm": 29.7}}, "(010), with the current at right angles to [001]": {"film": {"5 nm": 23.2, "10 nm": 20.2, "20 nm": 18.6}, "line": {"5 nm": 33.7, "10 nm": 25.1, "20 nm": 20.8}}, "(110), with the current along [001]": {"film": {"5 nm": 38.4, "10 nm": 31.1, "20 nm": 27.4}, "line": {"5 nm": 48.8, "10 nm": 36.3, "20 nm": 30.1}}, "(110), with the current at right angles to [001]": {"film": {"5 nm": 37.8, "10 nm": 30.0, "20 nm": 26.0}, "line": {"5 nm": 48.3, "10 nm": 34.8, "20 nm": 28.3}}, "(101), with the current along [010]": {"film": {"5 nm": 36.9, "10 nm": 31.5, "20 nm": 28.7}, "line": {"5 nm": 48.6, "10 nm": 37.2, "20 nm": 31.5}}, "(101), with the current at right angles to [010]": {"film": {"5 nm": 29.6, "10 nm": 24.5, "20 nm": 22.0}, "line": {"5 nm": 36.7, "10 nm": 27.9, "20 nm": 23.6}}, "(011), with the current along [100]": {"film": {"5 nm": 26.2, "10 nm": 21.5, "20 nm": 19.1}, "line": {"5 nm": 34.0, "10 nm": 25.2, "20 nm": 20.9}}, "(011), with the current at right angles to [100]": {"film": {"5 nm": 40.6, "10 nm": 33.1, "20 nm": 29.1}, "line": {"5 nm": 56.9, "10 nm": 40.5, "20 nm": 32.6}}, "(111), with the current along [10-1]": {"film": {"5 nm": 29.6, "10 nm": 24.5, "20 nm": 21.9}, "line": {"5 nm": 36.9, "10 nm": 28.1, "20 nm": 23.7}}, "(111), with the current at right angles to [10-1]": {"film": {"5 nm": 41.0, "10 nm": 32.8, "20 nm": 28.8}, "line": {"5 nm": 52.9, "10 nm": 38.6, "20 nm": 31.6}}}, "mean_resistivity_of_a_10_nm_line": {"range_across_methods_as_percent_of_their_mean": 30.0, "over_copper's_in_the_same_functional": {"r²SCAN": 4.26, "PBEsol": 3.97, "RPBE": 4.91}}, "mean_resistivity_of_a_5_nm_line": {"range_across_methods_as_percent_of_their_mean": 23.0, "over_copper's_in_the_same_functional": {"r²SCAN": 3.3, "PBEsol": 3.12, "RPBE": 3.66}}, "run_times": ["r²SCAN relaxation of the crystal, with a search for lower electronic states, in the DFT code (6 atoms): 57 s on 32 vCPUs (AMD EPYC).", "PBEsol relaxation of the crystal, with a search for lower electronic states, in the DFT code (6 atoms): 46 s on 32 vCPUs (Intel Xeon).", "RPBE relaxation of the crystal, with a search for lower electronic states, in the DFT code (6 atoms): 40 s on 32 vCPUs (AMD EPYC).", "r²SCAN phonons and phonon-limited resistivity, in the DFT code (6 atoms): 66 s on one H100.", "PBEsol phonons and phonon-limited resistivity, in the DFT code (6 atoms): 46 s on one H100.", "RPBE phonons and phonon-limited resistivity, in the DFT code (6 atoms): 51 s on one H100."]}